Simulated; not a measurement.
{"formula": "Zr13Rh2", "space_group": "P-1", "property": "plasma frequency and Fermi velocity", "method": {"name": "r²SCAN", "program": "The DFT code and BoltzTraP2 26.3.1", "known_error": "In our tests on 28 metals, its plasma frequencies missed the measured ones by 13% in the median and were mostly too high, most of all in the magnets Fe and FeSn, at 1.7 and 2.6 times the measured."}, "notes": ["BoltzTraP2 interpolated the bands from 7498 irreducible k-points. The sums over the Fermi surface are at 300 K, without spin–orbit coupling. The plasma frequency is Drude's, unscreened. All electrons are taken to have one mean free path λ, which isn't calculated. Correlations that make electrons heavier are left out."], "values": {"plasma_frequency_eV": 2.31, "rms_fermi_velocity_1e5_m_per_s": 2.04, "resistivity_times_mean_free_path_1e-16_ohm_m2": 20.2, "lowest_plasma_frequency_eV": 2.1, "highest_plasma_frequency_eV": 2.59, "resistivity_times_mean_free_path_along_best_axis_1e-16_ohm_m2": 16.3, "resistivity_times_mean_free_path_along_worst_axis_1e-16_ohm_m2": 24.6}, "structure": {"cell": {"a": 5.691, "b": 7.633, "c": 8.24, "alpha": 67.81, "beta": 80.76, "gamma": 82.59}, "sites": [["Zr", "1a", 0, 0, 0], ["Zr", "2i", 0.0475, 0.4145, 0.711], ["Zr", "2i", 0.2303, 0.1819, 0.2137], ["Zr", "2i", 0.2523, 0.5965, 0.9417], ["Zr", "2i", 0.2653, 0.9962, 0.6379], ["Zr", "2i", 0.4516, 0.3701, 0.4211], ["Zr", "2i", 0.4779, 0.7945, 0.1507], ["Rh", "2i", 0.1382, 0.7753, 0.4554]], "relaxed_in": "r²SCAN", "starting_structure": "a calculated one from the Alexandria database"}, "ground_state": {"method": "r²SCAN", "program": "dft", "energy_above_hull_meV_per_atom": 42, "magnetic_order": "none"}, "notes_on_the_results": {"notes": ["The plasma frequency is 2.59 eV at 8° from the normal to the ac plane, 2.22 at 19° from [10−1] and 2.10 at 7° from [101], with a root mean square of 2.31. On their own k-mesh, these sums have 1.07 states per eV and atom at the Fermi level.", "The resistivity times λ is 16.3 × 10⁻¹⁶ Ω m² at 11° from the normal to the ac plane, 21.4 at 18° from [10−1] and 24.6 at 9° from [101], with a harmonic mean of 20.2."]}, "run_times": {"this_property": ["r²SCAN single point with band energies, 18 runs (15 atoms, 140 k-points): from 30 s (bands at 122 k-points) to 79 s (bands at 937 k-points) on 16 vCPUs, summing to 17 min.", "BoltzTraP2, band interpolation and Boltzmann transport, 4 runs (15 atoms, 12 bands): from 4 s (122 irreducible k-points) to 33 s (2,542 irreducible k-points) on 4 vCPUs (AMD EPYC), summing to 46 s.", "BoltzTraP2, band interpolation and Boltzmann transport (15 atoms, 12 bands, 7,498 irreducible k-points): 2.0 min on 32 vCPUs (Intel Xeon).", "Together these used 5.7 vCPU-hours."]}}